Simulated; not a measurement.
{"formula": "CsSrHF2", "space_group": "P4/mmm", "property": "spin–orbit splittings at the band edges", "method": {"name": "r²SCAN with spin–orbit coupling", "program": "dft", "known_error": "In our tests on 11 semiconductors with no atom heavier than tellurium, r²SCAN's split-off energies were typically 5% under the measured ones (in Carrier and Wei, arXiv:cond-mat/0403409), while its gaps are usually too narrow, and its spin splittings have had only one test against measurement (Sakano et al., arXiv:1205.3005)."}, "notes": ["The bands, and so the gap, were made self-consistent with spin–orbit coupling, with no atom moved.", "The crystal has an inversion, which with time reversal keeps every level twofold, so no band's spins are split.", "The remaining notes are on the crystal's structure and ground state.", "The gap in r²SCAN is typically 20 to 30% too narrow, by our tests."], "structure": {"cell": {"a": 4.772, "c": 4.808}, "sites": [["Cs", "1a", 0, 0, 0], ["Sr", "1d", 0.5, 0.5, 0.5], ["H", "1c", 0.5, 0.5, 0], ["F", "2e", 0, 0.5, 0.5]], "relaxed_in": "r²SCAN", "starting_structure": "a calculated one from the Alexandria database"}, "values": {"r²SCAN_gap_without_the_coupling_eV": 4.42, "r²SCAN_gap_with_the_coupling_eV": 4.42, "valence_top_at": "R", "conduction_bottom_at": "X", "valence_spin_splitting_meV": 0, "valence_spin_splitting_coefficient_α_eV_Å": 0, "conduction_spin_splitting_meV": 0, "conduction_spin_splitting_coefficient_α_eV_Å": 0}, "ground_state": {"method": "r²SCAN", "program": "dft", "energy_above_hull_meV_per_atom": 40, "magnetic_order": "none"}, "notes_on_the_results": {"notes": ["Without the coupling, neither edge is a threefold level that lies clear of the other bands, so no split-off energy is given."]}, "run_times": {"this_property": ["r²SCAN+SOC single point with band energies (5 atoms, 5×5×5 k-mesh, with a search for the band edges over many further k-points): 5 s on 16 vCPUs (Intel Xeon)."]}}